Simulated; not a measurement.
{"material": "monolayer BiOI on Au(100)", "family": "contacts to monolayer semiconductors", "design": {"channel": "BiOI", "contact": "Au", "face": "(100)"}, "system": "monolayer BiOI on Au(100)", "channel": "BiOI", "contact": "Au", "contact_structure": "fcc", "contact_face": "(100)", "method": "One unstrained sheet on a slab of the contact, relaxed in r²SCAN+rVV10 by our DFT code, with 0.1 eV of Gaussian smearing, from a structure that the learned potential PET-MAD had chosen and relaxed. The Fermi level and the electrostatic potential are from r²SCAN+rVV10 single points in our DFT code. The work of separation is from r²SCAN+rVV10 single points on the whole and its two parts, in our DFT code. The free sheet's HSE06 band edges, from our DFT code, with spin–orbit shifts from HSE06 runs with and without the coupling in our DFT code, are placed by the electrostatic potential at the sheet's innermost atoms. The values are the cells' weighted mean. The check against measurements used spin–orbit shifts from r²SCAN+rVV10 in VASP, and wasn't repeated with the shifts that are used here.", "check_against_measurements": {"summary": "Against published spectra of 18 monolayers on clean conductors (such as those of Bruix et al.), hole barriers were 0.20 eV off (root mean square, and 0.64 at worst), and the change from one channel to another 0.13 eV off, while three monolayer transistors' electron barriers (Xing et al. and Liu et al.) were 0.16 to 0.63 eV under the calculated ones. The change from one contact to another is much less sure: in those spectra it was 0.23 eV off, no better than predicting no change (0.20), and in devices, mostly of thicker flakes that were calculated as one sheet, it was 0.34 eV off against 0.42, a gain that rests on one laboratory's series, with only 5 of 14 large calculated changes measured at half their size or more. One more measured contact gave no result, as its relaxation didn't settle. A later comparison, with one spectrum each of MoSSe, WSSe, PtTe₂, phosphorene, arsenene and PbI₂ (such as that of Sakano et al.), was worse: their hole barriers were 0.38 eV off (0.73 for phosphorene), and a change of channel 0.41 eV, against 0.73 for predicting none. Beyond those, only the dichalcogenides of Mo and W, PtSe₂, InSe and GaSe were compared. The other properties, the metallic compounds and most of the other contacts weren't.", "properties": {"electron barrier": {"bar": "missed, with an error of 0.23 eV in a change of contact in spectra, against 0.20 for predicting no change, though it met the bar in devices and, over all the spectra, for a change of channel", "least_change_taken_as_resolved": "0.45 eV"}, "hole barrier": {"bar": "missed, with an error of 0.23 eV in a change of contact in spectra, against 0.20 for predicting no change, though it met the bar in devices and, over all the spectra, for a change of channel", "least_change_taken_as_resolved": "0.45 eV"}}, "failed": {"a barrier's change between two contacts, against spectra": "an error in a change of 0.23 eV, against a bar of 0.40 and 0.20 for predicting no change, though it beat that against devices"}}, "limits": "This is an ideal, clean and static contact to an undoped sheet, unlike a metal that is evaporated straight onto one. The free sheet's edges are moved rigidly, which leaves out the contact's screening of the gap and the mixing of their states. Barriers read from transistors can be far lower. Only pure Fe, Co and Ni have spin, and no charge density wave is looked for, though a contact's free top layer can relax into one. The sheet can shift one thin slab's work function by up to about 0.3 eV.", "caution": "Some of these results are doubtful; see the notes after them.", "definitions": "The electron barrier is the sheet's conduction edge less the Fermi level, and the hole barrier the Fermi level less its valence edge. The spacing is between the two facing planes of atoms. The work of separation parts the two without letting either relax.", "free_sheet": {"structure": "matlockite type", "lattice_A": [3.984, 3.984], "ionisation_energy_eV": 6.767, "electron_affinity_eV": 4.824}, "values": {"electron_barrier_eV": -0.392, "hole_barrier_eV": 2.335, "work_function_of_slab_underside_eV": 5.206, "vacuum_level_change_on_adding_sheet_eV": -0.753, "rigid_work_of_separation_J_per_m2": 0.478, "spacing_between_outer_planes_A": 3.085}, "cells": [{"contact_thickness": "5 planes", "contact_strains": [-0.0282, -0.0282], "area_A2": 15.88, "weight": 0.5, "values": {"electron_barrier_eV": -0.404, "hole_barrier_eV": 2.347, "work_function_of_slab_underside_eV": 5.19, "vacuum_level_change_on_adding_sheet_eV": -0.754, "rigid_work_of_separation_J_per_m2": 0.492, "spacing_between_outer_planes_A": 3.069}, "largest_force_eV_per_A": 0.013, "structure_from_learned_potential": {"cell_A": [[3.984, 0.0, 0.0], [0.0, 3.984, 0.0], [0.0, 0.0, 31.883]], "symbols": ["Bi", "I", "Bi", "O", "O", "I", "Au", "Au", "Au", "Au", "Au", "Au", "Au", "Au", "Au", "Au"], "positions_A": [[0.153, 0.068, 23.016], [2.145, 2.056, 24.883], [2.143, 2.058, 20.578], [0.153, 2.057, 21.777], [2.145, 0.065, 21.776], [0.154, 0.066, 18.646], [1.998, 1.992, 15.678], [0.0, -0.004, 15.718], [0.0, 1.992, 13.545], [1.992, 0.0, 13.545], [1.992, 1.992, 11.362], [0.0, 0.0, 11.362], [0.0, 1.992, 9.174], [1.992, 0.0, 9.174], [1.992, 1.992, 7.0], [0.0, 0.0, 7.0]]}, "structure_after_dft": {"cell_A": [[3.984, 0.0, 0.0], [0.0, 3.984, 0.0], [0.0, 0.0, 31.883]], "symbols": ["Bi", "I", "Bi", "O", "O", "I", "Au", "Au", "Au", "Au", "Au", "Au", "Au", "Au", "Au", "Au"], "positions_A": [[0.149, 0.066, 23.023], [2.141, 2.059, 24.866], [2.142, 2.059, 20.588], [0.148, 2.058, 21.795], [2.141, 0.066, 21.795], [0.144, 0.063, 18.71], [1.994, 1.994, 15.628], [-0.0, 0.001, 15.655], [0.0, 1.992, 13.506], [1.992, 0.0, 13.506], [1.992, 1.992, 11.351], [0.0, 0.0, 11.351], [0.0, 1.992, 9.198], [1.992, 0.0, 9.198], [1.992, 1.992, 7.064], [0.0, 0.0, 7.064]]}}, {"contact_thickness": "6 planes", "contact_strains": [-0.0282, -0.0282], "area_A2": 15.88, "weight": 0.5, "values": {"electron_barrier_eV": -0.379, "hole_barrier_eV": 2.322, "work_function_of_slab_underside_eV": 5.223, "vacuum_level_change_on_adding_sheet_eV": -0.752, "rigid_work_of_separation_J_per_m2": 0.464, "spacing_between_outer_planes_A": 3.1}, "largest_force_eV_per_A": 0.004, "structure_from_learned_potential": {"cell_A": [[3.984, 0.0, 0.0], [0.0, 3.984, 0.0], [0.0, 0.0, 34.061]], "symbols": ["Bi", "I", "Bi", "O", "O", "I", "Au", "Au", "Au", "Au", "Au", "Au", "Au", "Au", "Au", "Au", "Au", "Au"], "positions_A": [[2.191, 1.77, 25.195], [4.185, 3.756, 27.061], [4.182, 3.759, 22.756], [2.192, 3.76, 23.956], [4.184, 1.77, 23.954], [2.194, 1.779, 20.831], [1.985, 2.005, 17.903], [0.001, 0.005, 17.872], [0.0, 1.992, 15.737], [1.992, 0.0, 15.737], [1.992, 1.992, 13.552], [0.0, 0.0, 13.552], [0.0, 1.992, 11.368], [1.992, 0.0, 11.368], [1.992, 1.992, 9.177], [0.0, 0.0, 9.177], [0.0, 1.992, 7.0], [1.992, 0.0, 7.0]]}, "structure_after_dft": {"cell_A": [[3.984, 0.0, 0.0], [0.0, 3.984, 0.0], [0.0, 0.0, 34.061]], "symbols": ["Bi", "I", "Bi", "O", "O", "I", "Au", "Au", "Au", "Au", "Au", "Au", "Au", "Au", "Au", "Au", "Au", "Au"], "positions_A": [[2.18, 1.778, 25.229], [4.171, 3.77, 27.076], [4.173, 3.769, 22.791], [2.178, 3.77, 24.004], [4.171, 1.779, 24.004], [2.175, 1.783, 20.919], [1.991, 1.994, 17.828], [0.001, -0.002, 17.809], [0.0, 1.992, 15.678], [1.992, 0.0, 15.678], [1.992, 1.992, 13.514], [0.0, 0.0, 13.514], [0.0, 1.992, 11.357], [1.992, 0.0, 11.357], [1.992, 1.992, 9.194], [0.0, 0.0, 9.194], [0.0, 1.992, 7.055], [1.992, 0.0, 7.055]]}}], "notes_on_the_results": {"notes": ["in the slab's own method the sheet's conduction edge lies at −0.24 eV from the Fermi level, so with 0.1 eV of smearing electrons enter that band and hold the Fermi level there; the electron barrier uses HSE06's edge with its spin–orbit shift, which lies at −0.16 eV from that one", "a negative electron barrier means that there is none, and its size is overstated, by up to 0.16 eV, since in the slab's own method, which has no spin–orbit coupling, that band begins to fill so much later"]}, "run_times": ["starting structure from the learned potential PET-MAD, 2 runs (16 to 18 atoms): 25 to 31 s each on 16 vCPUs (AMD EPYC).", "r²SCAN+rVV10 relaxation in our DFT code, 2 runs (16 to 18 atoms): 102 to 118 s each on 16 vCPUs (Intel Xeon).", "r²SCAN+rVV10 single point in our DFT code, 2 runs (16 to 18 atoms): 43 to 52 s each on 16 vCPUs (AMD EPYC, Intel Xeon).", "r²SCAN+rVV10 single points on the whole and its two parts in our DFT code, 2 runs (16 to 18 atoms): 51 to 121 s each on 16 vCPUs (Intel Xeon).", "HSE06 run on the free sheet of BiOI for its spin–orbit shifts, without the coupling, started from r²SCAN, in our DFT code (6 atoms): 30 s on 16 vCPUs (Intel Xeon).", "HSE06 run on the free sheet of BiOI for its spin–orbit shifts, with the coupling, started from r²SCAN, in our DFT code (6 atoms): 369 s on 16 vCPUs (Intel Xeon)."]}